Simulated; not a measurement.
{"property": "segregation of a dopant, solute or vacancy to a planar fault", "host": "Pt", "host_structure": "fcc", "fault": "intrinsic stacking fault on (1 1 1)", "guest": "Pd on a site of Pt", "series": ["Guests on sites of Pt at the intrinsic stacking fault on (1 1 1) in fcc Pt"], "definition": "A segregation energy is that of the cell with the guest at a site, less that with it at the reference, 12.6 Å from the fault's middle. A negative one means that the fault binds the guest.", "method": "r²SCAN, with plane waves and PAW, in a fixed periodic cell of 132 sites, in which the faults lie 25 Å apart and the guest 9.7 Å from its images. The learned potential PET-MAD, which knows no charge, relaxed 15 starts, with the guest or its neighbours pushed off each site. r²SCAN relaxed every atom, from each ideal site, keeping each start's symmetry. The plane waves faded out smoothly about a cutoff of 570 eV, with Gaussian smearing of 0.2 eV, and energies are taken to zero width. It was relaxed on 4×4×1 k-points, and its energy is on 7×7×2. The DFT code's search for lower electronic states ran on each final structure, on the coarser mesh, and included magnetic ones. PBEsol and RPBE repeated the main sites as single points on r²SCAN's structures, at 360 and 360 eV. The structures were scaled by 0.994 for PBEsol and 1.013 for RPBE, which brings the pure host to that functional's own volume. There is no spin–orbit coupling, and no vibration or temperature. Neighbours are listed out to 3.40 Å, or to 1.22 times the nearest one's distance if that is more.", "known_errors": "No segregation energy has been checked directly. The changes that they imply in an intrinsic fault's energy missed their check against four measured alloys of Cu and Ag, with 5 to 10% of solute: all fell, as measured, but the median error was 75% (8 mJ/m²), and the three of Cu fell too far. Wider or longer cells, or denser k-meshes, moved the energies of ten substitutional solutes in nonmagnetic elemental metals by 0.005 eV (5%) on average, and at most by 0.02. Larger cells weren't tried in compounds. A search with three times the starts and no symmetry changed one of 13 cases drawn at random, none of them an interstitial, by over 0.01 eV. That was Ni in TiN, by 0.06, which can leave its site in several directions. A metal's expansion is an estimate, corrected by the finer mesh's stress and a guessed stiffness, and can differ by 0.05 Å from its relaxed structure's.", "segregation_energy_on_the_site_nearest_the_fault's_middle_eV": {"r2SCAN": -0.008, "PBEsol": -0.008, "RPBE": -0.013}, "agreement": "A method is within 0.01 of zero, so the sign is unsure. They span 0.005, or 52% of their mean size.", "lowest_site_near_the_fault": {"height_ang": -3.46, "segregation_energy_eV": {"r2SCAN": -0.017, "PBEsol": -0.012, "RPBE": -0.014}}, "sites": [{"height_ang": -1.17, "segregation_energy_eV": {"r2SCAN": -0.008, "PBEsol": -0.008, "RPBE": -0.013}, "r2SCAN": {"without_the_guest": {"stacking": "hexagonal", "neighbours_ang": "6 Pt at 2.787, 3 Pt at 2.806, 3 Pt at 2.832", "bader_charge_e": -0.01}, "neighbours_ang": "6 Pt at 2.787, 3 Pt at 2.805, 3 Pt at 2.825", "move_off_the_site_ang": 0.01, "bader_charge_e": 0.17, "segregation_on_the_coarser_mesh_eV": -0.012}}, {"height_ang": -3.46, "segregation_energy_eV": {"r2SCAN": -0.017, "PBEsol": -0.012, "RPBE": -0.014}, "r2SCAN": {"without_the_guest": {"stacking": "cubic", "neighbours_ang": "3 Pt at 2.781, 6 Pt at 2.787, 3 Pt at 2.806", "bader_charge_e": 0.01}, "neighbours_ang": "9 Pt at 2.783, 3 Pt at 2.802", "move_off_the_site_ang": 0.01, "bader_charge_e": 0.18, "segregation_on_the_coarser_mesh_eV": -0.019}}, {"height_ang": -5.73, "segregation_energy_eV": {"r2SCAN": -0.002}, "r2SCAN": {"without_the_guest": {"stacking": "cubic", "neighbours_ang": "6 Pt at 2.783, 6 Pt at 2.787", "bader_charge_e": 0.0}, "neighbours_ang": "6 Pt at 2.780, 6 Pt at 2.783", "move_off_the_site_ang": 0.0, "bader_charge_e": 0.18, "segregation_on_the_coarser_mesh_eV": -0.005}}, {"height_ang": -10.28, "segregation_energy_eV": {"r2SCAN": -0.001}, "r2SCAN": {"without_the_guest": {"stacking": "cubic", "neighbours_ang": "12 Pt at 2.787", "bader_charge_e": 0.0}, "neighbours_ang": "12 Pt at 2.785", "move_off_the_site_ang": 0.0, "bader_charge_e": 0.17, "segregation_on_the_coarser_mesh_eV": -0.002}}, {"height_ang": -12.56, "role": "the reference", "stands_at_eV": 0.0, "r2SCAN": {"without_the_guest": {"stacking": "cubic", "neighbours_ang": "12 Pt at 2.787", "bader_charge_e": 0.0}, "neighbours_ang": "12 Pt at 2.784", "move_off_the_site_ang": 0.0, "bader_charge_e": 0.17}}], "change_in_the_fault's_energy_for_each_percent_of_those_sites_mJ_per_m2": {"about": "It's an estimate for dilute guests spread at random, with no segregation. One part sums the energies on the 6 atomic planes of Pt nearest the fault, and is uncertain by about 0.7, from the reference alone. The other is from the fault's own stress, as each per cent changes the lattice by −0.012%, taken as alike along all axes.", "r2SCAN": -1.8, "its_parts": {"from_the_sites": -1.3, "from_the_lattice": -0.5}}, "relaxation_volume_at_the_reference_from_the_cell's_pressure_r2SCAN_ang3": -0.5, "clean_fault_r2SCAN": {"energy_mJ_per_m2": 336, "expansion_along_the_normal_ang": 0.08, "volume_for_each_site_ang3": 15.36}, "perfect_crystal_r2SCAN": {"space_group": "Fm-3m (225)", "unstrained_cell_to_which_the_indices_refer": {"a_ang": 3.942, "b_ang": 3.942, "c_ang": 3.942, "alpha": 90.0, "beta": 90.0, "gamma": 90.0}, "bulk_modulus_at_fixed_shape_and_sites_GPa": 271}, "structures_r2SCAN": {"about": "The atoms are those nearest the guest, in Å from it, with z along the fault's normal.", "cell_ang": [[8.361, -4.827, 0.0], [0.0, 9.655, 0.0], [0.0, 0.0, 25.116]], "at_a_height_of_-1.17_ang": ["Pd 0.000 0.000 0.000", "Pt 1.395 2.413 -0.008", "Pt 2.787 0.001 -0.008", "Pt -1.392 -2.415 -0.008", "Pt 1.392 -2.415 -0.008", "Pt -2.787 0.001 -0.008", "Pt -1.395 2.413 -0.008", "Pt 1.391 0.803 -2.299", "Pt 0.000 -1.607 -2.299", "Pt -1.391 0.803 -2.299", "Pt 1.396 0.806 2.319", "Pt 0.000 -1.613 2.319", "Pt -1.396 0.806 2.319", "Pt -2.785 -1.608 -2.302", "Pt 2.785 -1.608 -2.302", "Pt 0.000 3.215 -2.302", "Pt -2.783 -1.607 2.317", "Pt 2.783 -1.607 2.317", "Pt 0.000 3.213 2.317", "Pt 0.000 0.000 4.613", "Pt -4.179 -2.413 -0.009", "Pt 0.000 4.826 -0.009", "Pt 4.179 -2.413 -0.009", "Pt 2.785 3.216 -2.307", "Pt 4.178 0.804 -2.307", "Pt -1.393 -4.020 -2.307", "Pt 1.393 -4.020 -2.307", "Pt -4.178 0.804 -2.307", "Pt -2.785 3.216 -2.307", "Pt -1.393 -0.804 -4.567"], "at_the_reference": ["Pd 0.000 0.000 0.000", "Pt 1.392 2.411 0.000", "Pt 2.784 0.000 0.000", "Pt -1.392 -2.411 0.000", "Pt 1.392 -2.411 0.000", "Pt -2.784 0.000 0.000", "Pt -1.392 2.411 0.000", "Pt 1.393 0.804 -2.274", "Pt -1.393 -0.804 2.274", "Pt 1.393 -0.804 2.274", "Pt 0.000 -1.608 -2.274", "Pt 0.000 1.608 2.274", "Pt -1.393 0.804 -2.274", "Pt 2.784 1.607 2.272", "Pt -2.784 -1.607 -2.272", "Pt 0.000 -3.215 2.272", "Pt 2.784 -1.607 -2.272", "Pt -2.784 1.607 2.272", "Pt 0.000 3.215 -2.272", "Pt -4.179 -0.804 2.275", "Pt 2.786 3.217 -2.275", "Pt -2.786 -3.217 2.275", "Pt 4.179 0.804 -2.275", "Pt -1.393 -4.021 -2.275", "Pt 2.786 -3.217 2.275", "Pt 1.393 -4.021 -2.275", "Pt 4.179 -0.804 2.275", "Pt -4.179 0.804 -2.275", "Pt -1.393 4.021 2.275", "Pt -2.786 3.217 -2.275"]}, "run_times": ["r²SCAN relaxation of the perfect crystal, in the DFT code (1 atoms): 16 s on 8 vCPUs (AMD EPYC).", "r²SCAN relaxation of a fault, with single points of it and of the perfect crystal, in the DFT code (11 atoms): 445 s on 16 vCPUs (AMD EPYC).", "a search of a guest's sites and forms on the learned potential PET-MAD (132 atoms): 69 s on 16 vCPUs (AMD EPYC).", "r²SCAN runs of the wide cell without a guest, in the DFT code, 2 runs (132 atoms): 127 to 540 s each on 16 vCPUs (AMD EPYC, Intel Xeon 6975P-C).", "r²SCAN relaxation and single point of a guest at one site, in the DFT code, 5 runs (132 atoms): 1,189 to 3,405 s each on 16 vCPUs (AMD EPYC, AMD EPYC 9755, Intel Xeon).", "PBEsol search for the perfect crystal's volume, in the DFT code (1 atoms): 5 s on 8 vCPUs (AMD EPYC).", "PBEsol single points on r²SCAN's structures, in the DFT code, 3 runs (132 atoms): 800 to 1,630 s each on 16 vCPUs (Intel Xeon, Intel Xeon 6975P-C).", "RPBE search for the perfect crystal's volume, in the DFT code (1 atoms): 5 s on 8 vCPUs (AMD EPYC).", "RPBE single points on r²SCAN's structures, in the DFT code, 3 runs (132 atoms): 365 to 1,178 s each on 16 vCPUs (AMD EPYC, Intel Xeon, Intel Xeon 6975P-C)."]}